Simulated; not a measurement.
{"formula": "BaB6", "space_group": "Pm-3m", "property": "surface energy and work function", "of": {"face": "(1 0 0)", "terminations": ["Ba, with B at 0.88 Å beneath it as cut", "B, with 4 B at 1.26 Å beneath it as cut"]}, "method": {"name": "r²SCAN on a slab", "program": "dft", "known_error": "In our r²SCAN tests, work functions were 0.2 eV too low on average and up to 0.7 (37 faces of 16 crystals), and five elements' mean surface energies within 21% of measurement; compounds' are untested."}, "notes": ["The surface stress is rough: in our test on one face of a metal, it went from 0.8 to 1.9 N/m with the mesh and the thickness.", "The cut breaks 65.9 Ba–B (3.14 Å) and 5.5 B–B (1.76 Å) bonds per nm², for the two new faces together.", "The slab's two sides differ, so its energy and stress are their means, and any pair of numbers is in the order of the terminations.", "The slab is bare and stoichiometric. A learned potential (PET-OMat) chose its cut and starting positions, from which r²SCAN relaxed it, with its middle held. A reconstruction may have been missed, and no other thickness was tried."], "caution": "The crystal's structure or ground state is in some doubt; see the notes after the results.", "structure": {"cell": {"a": 4.268}, "sites": [["Ba", "1a", 0, 0, 0], ["B", "6f", 0.2058, 0.5, 0.5]], "relaxed_in": "r²SCAN", "starting_structure": "a measured one from the Crystallography Open Database", "slab": {"atoms": 28, "thickness_A": 17.1, "surface_cell": {"a": 4.27, "b": 4.27, "gamma": 90.0}}}, "values": {"mean_surface_energy_J_per_m2": 2.19, "work_function_eV": [2.23, 4.37], "mean_tensile_surface_stress_averaged_over_directions_N_per_m": -0.5, "outer_atoms_move_out_from_slab_middle_A": [{"Ba": -0.02}, {"B": -0.34}]}, "measured": ["Measured: work function 3.4 eV ((100) face, 300 K, field-emission retarding potential)."], "ground_state": {"method": "r²SCAN", "program": "dft", "energy_above_hull_meV_per_atom": 0, "magnetic_order": "none"}, "notes_on_the_results": {"notes": ["Another cut of this face gives 2.45 J/m².", "The remaining notes are on the crystal's structure and ground state.", "The ground state's bands, in r²SCAN, touch or overlap only slightly, and that functional can close a real gap."]}, "run_times": {"this_property": ["The learned potential PET-OMat, first guess at the structure, which DFT may not use (7 atoms): 8 s on 4 vCPUs (Intel Xeon).", "The learned potential PET-OMat, screening and relaxations of candidate slabs, 3 runs (at most 128 atoms): from 39 s (1 face) to 3.1 min (7 faces) on 16 vCPUs, summing to 4.5 min.", "r²SCAN relaxation in a fixed cell, 4 runs (cell with vacuum): from 12 s (35 atoms, 36 k-points, 4 steps) to 29 s (56 atoms, 30 k-points, 8 steps) on 16 vCPUs (AMD EPYC), summing to 78 s.", "r²SCAN single point, 6 runs: from 12 s (35 atoms, 81 k-points, cell with vacuum) to 24 s (56 atoms, 63 k-points, cell with vacuum) on 16 vCPUs (AMD EPYC), summing to 1.8 min.", "r²SCAN single point, 2 runs (7 atoms): 18 s (2,187 k-points) and 18 s (2,704 k-points) on 4 vCPUs (AMD EPYC).", "r²SCAN single point with band energies, 2 runs (cell with vacuum): 18 s (28 atoms, 169 k-points, bands at 23 k-points) and 45 s (56 atoms, 63 k-points, bands at 16 k-points) on 16 vCPUs (AMD EPYC).", "Together these used 2.3 vCPU-hours.", "These runs were for 4 cuts of its faces together."]}}